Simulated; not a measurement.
{"material": "amorphous Hf₉₂Si₈ oxynitride with 48% N", "family": "amorphous high-κ oxides", "design": {"base": "Hf", "second": "Si", "second_percent": 8, "third": null, "third_percent": 0, "fourth": null, "fourth_percent": 0, "nitrogen": 48}, "nominal_atomic_percent": {"Hf": 35.21, "N": 29.63, "O": 32.1, "Si": 3.06}, "method": "One cell of this glass, which learned potentials quenched from the melt and DFT then relaxed. One cell's values scatter about the glass's. Springs kept the hot anions from pairing. So fast a quench leaves more disorder than a real glass has, and the composition may really crystallise or unmix. VASP then calculated the cells in r²SCAN+rVV10 at one k-point, without spin. A cell counts as relaxed if no force is over 0.15 eV/Å. A learned potential proposes how the ions follow a strain or a field, and directions in which it slides are pinned. That can leave one cell's modulus a fifth too high. The moduli are Voigt's averages, an upper bound. Neighbours are counted within 1.32 times the cation's usual distance to its three nearest anions, and their means are over the cations. The mean bond length averages each kind of bond's median. The formation energy is from the elements' crystals and molecules, whose runs had their own cutoff and k-meshes, with no correction. The electrons' responses are plain r²SCAN's. The spectrum is of independent electrons on a finer mesh, with the empty bands raised by HSE06's shift. Tauc's line is fitted where α is 30,000 to 200,000 per cm, and no gap is given where it ends well below the cells' lowest transitions. The index is at 633 nm, from ε∞ in a finite field, with that spectrum's dispersion.", "check_against_measurements": {"summary": "Against measurements on dense films and bulk glasses of oxides and oxynitrides, this method's mean error, and its root-mean-square error in a change, were: density 1% low and 5% (45 cases); Young's modulus 18% low and 21% (29 cases); index 1% high and 3% (34 cases); dielectric constant κ 3% low and 37% (76 cases); Tauc gap 13% low and 23% (31 cases, and 1 with no value). Over amorphous materials of all sorts, they were 1% high and 2% for 50 bond lengths, and 1% high and 13% for 53 coordination numbers. No formation energy or thermal conductivity was compared.", "properties": {"density": {"bar": "met", "least_change_taken_as_resolved": "12%"}, "Young's modulus": {"bar": "missed, with an error in a change of 21% (23% among films), against a bar of 11% and 64% for predicting no change", "least_change_taken_as_resolved": "26%"}, "refractive index": {"bar": "missed, with an error in a change of 4.1% among films, against a bar of 3.5% and 19% for predicting no change", "least_change_taken_as_resolved": "7%"}, "dielectric constant κ": {"bar": "missed, with an error in a change of 37% (45% among films), against a bar of 15% and 90% for predicting no change", "least_change_taken_as_resolved": "57%"}, "Tauc gap": {"bar": "missed, with an error in a change of 23%, against a bar of 9% and 39% for predicting no change", "least_change_taken_as_resolved": "26%"}, "mean bond length": {"bar": "missed, with an error in a change of 2.7% among films, against a bar of 2% and 22% for predicting no change", "least_change_taken_as_resolved": "4%"}, "mean coordination number": {"bar": "missed, with an error in a change of 13% (15% among films), against a bar of 10% and 69% for predicting no change", "least_change_taken_as_resolved": "17%"}}}, "atoms_in_the_cell": {"Hf": 36, "N": 30, "O": 33, "Si": 3}, "density_g_per_cm3": 9.791, "youngs_modulus_gpa": 166.488, "mean_coordination": 5.897, "mean_bond_length_angstrom": 2.121, "formation_energy_ev_per_atom": -2.673, "static_dielectric_constant": 24.329, "refractive_index": 2.447, "tauc_gap_ev": 3.148, "bulk_modulus_gpa": 148.475, "shear_modulus_gpa": 63.394, "electronic_dielectric_constant": 5.634, "hse06_gap_between_levels_at_gamma_ev": 3.322, "failures": [], "structure_from_the_learned_potential": {"cubic_cell_side_angstrom": 10.819, "positions_angstrom": {"Hf": [[8.686, 9.396, 8.459], [0.024, 6.212, 7.539], [10.648, 1.225, 5.802], [2.835, 5.678, 8.843], [0.748, 6.383, 0.848], [3.656, 1.407, 5.318], [8.137, 3.71, 7.301], [1.778, 4.012, 5.429], [5.238, 2.803, 2.98], [4.083, 10.409, 8.223], [5.119, 3.223, 8.187], [7.054, 5.209, 2.748], [5.831, 6.778, 8.082], [1.0, 9.32, 8.151], [8.772, 5.289, 10.142], [5.42, 7.864, 2.757], [9.814, 1.341, 8.839], [9.039, 7.44, 2.477], [3.232, 5.225, 2.82], [3.43, 8.349, 0.168], [7.021, 9.949, 0.436], [4.67, 4.872, 5.631], [8.974, 10.508, 3.2], [3.702, 2.548, 0.138], [7.964, 2.51, 0.784], [1.53, 1.992, 3.07], [2.102, 2.572, 8.147], [0.444, 3.298, 0.091], [9.182, 3.397, 3.696], [6.868, 0.96, 5.704], [5.466, 5.724, 0.17], [1.281, 9.628, 3.091], [6.506, 8.706, 5.602], [8.479, 6.163, 5.289], [1.178, 0.023, 0.128], [3.227, 7.832, 6.073]], "N": [[10.356, 10.663, 7.283], [9.782, 8.752, 4.056], [9.156, 3.179, 9.94], [7.272, 3.12, 2.696], [2.824, 5.751, 4.81], [7.148, 7.24, 4.081], [4.577, 1.366, 1.573], [8.178, 0.394, 9.7], [9.023, 5.471, 3.262], [8.176, 4.164, 5.397], [5.536, 2.187, 4.847], [6.88, 1.982, 7.664], [1.76, 1.805, 6.248], [3.704, 3.429, 6.698], [0.804, 1.697, 9.528], [4.088, 6.251, 7.13], [2.111, 6.98, 10.316], [1.856, 1.919, 1.043], [3.052, 3.125, 3.85], [0.556, 7.352, 2.693], [5.175, 9.529, 1.589], [4.59, 4.709, 9.438], [2.559, 9.822, 9.548], [2.532, 9.796, 1.431], [10.567, 6.418, 5.568], [2.997, 0.233, 3.617], [3.8, 1.692, 8.916], [0.273, 3.139, 4.374], [3.971, 6.848, 1.704], [5.218, 4.95, 3.615]], "O": [[6.231, 4.736, 7.16], [1.746, 7.348, 7.598], [0.047, 5.196, 10.041], [4.872, 7.434, 9.834], [10.716, 10.362, 1.722], [6.269, 2.32, 10.193], [8.09, 9.09, 1.917], [5.07, 8.615, 7.271], [4.447, 4.111, 1.262], [2.631, 9.705, 6.886], [6.715, 6.837, 1.515], [0.283, 0.42, 3.958], [9.796, 2.542, 7.157], [9.517, 6.743, 0.614], [7.066, 10.209, 4.331], [7.495, 10.017, 6.926], [2.245, 3.869, 9.859], [10.133, 7.97, 8.206], [4.661, 8.325, 4.642], [7.6, 8.617, 9.891], [1.392, 4.612, 7.494], [7.004, 5.997, 9.524], [5.732, 10.646, 9.448], [1.481, 4.689, 1.609], [4.934, 0.258, 6.412], [10.565, 10.02, 9.734], [9.053, 5.363, 8.001], [1.569, 8.429, 4.848], [7.415, 7.287, 6.804], [9.898, 2.822, 1.714], [7.309, 4.59, 0.68], [7.9, 0.652, 1.603], [8.753, 1.352, 4.66]], "Si": [[0.221, 7.577, 4.397], [3.915, 10.705, 2.099], [6.75, 1.115, 9.154]]}}, "structure_relaxed_by_dft": {"cubic_cell_side_angstrom": 10.815, "positions_angstrom": {"Hf": [[8.671, 9.346, 8.436], [0.049, 6.206, 7.549], [10.644, 1.198, 5.783], [2.854, 5.667, 8.858], [0.744, 6.372, 0.844], [3.644, 1.391, 5.343], [8.157, 3.699, 7.368], [1.767, 4.037, 5.415], [5.226, 2.801, 2.985], [4.082, 10.397, 8.212], [5.12, 3.186, 8.185], [7.037, 5.214, 2.751], [5.844, 6.803, 8.081], [1.005, 9.304, 8.131], [8.752, 5.314, 10.129], [5.468, 7.911, 2.766], [9.788, 1.296, 8.811], [9.036, 7.441, 2.487], [3.246, 5.27, 2.824], [3.436, 8.347, 0.173], [7.025, 9.947, 0.443], [4.682, 4.845, 5.65], [8.98, 10.525, 3.177], [3.728, 2.609, 0.12], [7.956, 2.53, 0.78], [1.568, 1.995, 3.048], [2.066, 2.554, 8.135], [0.431, 3.3, 0.071], [9.182, 3.399, 3.714], [6.878, 0.986, 5.686], [5.47, 5.715, 0.182], [1.264, 9.622, 3.08], [6.483, 8.741, 5.615], [8.474, 6.149, 5.339], [1.192, 0.023, 0.105], [3.229, 7.815, 6.062]], "N": [[10.338, 10.638, 7.26], [9.816, 8.769, 4.041], [9.103, 3.201, 9.856], [7.265, 3.123, 2.694], [2.835, 5.777, 4.827], [7.154, 7.26, 4.117], [4.552, 1.387, 1.566], [8.163, 0.365, 9.719], [9.004, 5.482, 3.303], [8.215, 4.143, 5.447], [5.516, 2.216, 4.879], [6.893, 1.961, 7.678], [1.743, 1.804, 6.218], [3.689, 3.406, 6.716], [0.769, 1.702, 9.531], [4.109, 6.235, 7.14], [2.124, 6.96, 10.32], [1.849, 1.936, 1.016], [3.052, 3.151, 3.865], [0.571, 7.331, 2.693], [5.166, 9.554, 1.562], [4.569, 4.618, 9.502], [2.554, 9.798, 9.536], [2.531, 9.795, 1.436], [10.573, 6.424, 5.581], [2.982, 0.259, 3.609], [3.774, 1.672, 8.901], [0.288, 3.135, 4.34], [4.021, 6.866, 1.705], [5.221, 4.95, 3.637]], "O": [[6.233, 4.714, 7.176], [1.764, 7.345, 7.597], [0.042, 5.204, 10.028], [4.834, 7.38, 9.812], [10.711, 10.334, 1.68], [6.245, 2.297, 10.191], [8.051, 9.081, 1.944], [5.052, 8.612, 7.28], [4.47, 4.121, 1.304], [2.615, 9.728, 6.87], [6.731, 6.842, 1.519], [0.268, 0.422, 3.917], [9.786, 2.502, 7.137], [9.508, 6.722, 0.639], [7.056, 10.216, 4.324], [7.494, 10.042, 6.927], [2.22, 3.849, 9.827], [10.15, 7.967, 8.214], [4.656, 8.329, 4.635], [7.582, 8.592, 9.881], [1.395, 4.611, 7.493], [6.977, 5.966, 9.51], [5.716, 10.62, 9.451], [1.515, 4.688, 1.599], [4.958, 0.222, 6.378], [10.557, 10.04, 9.702], [9.048, 5.405, 7.975], [1.584, 8.421, 4.84], [7.428, 7.34, 6.83], [9.872, 2.858, 1.663], [7.32, 4.592, 0.682], [7.896, 0.657, 1.605], [8.754, 1.345, 4.634]], "Si": [[0.234, 7.564, 4.397], [3.904, 10.717, 2.094], [6.745, 1.087, 9.156]]}}, "run_times": ["melt and quench on the learned potential PET-MAD-S 1.6 (with VASP's single points, to correct its pressure), 6 runs (99 to 102 atoms): 6,364 to 9,422 s each on 4 vCPUs (AMD EPYC).", "r²SCAN+rVV10 relaxation in VASP, 6 runs (99 to 102 atoms): 285 to 1,475 s each on 16 vCPUs (AMD EPYC, Intel Xeon).", "r²SCAN response to a field in VASP, 4 runs (99 to 102 atoms): 1,009 to 1,511 s each on 16 vCPUs (AMD EPYC, Intel Xeon).", "r²SCAN+rVV10 force constants in VASP, 4 runs (99 to 102 atoms): 300 to 882 s each on 16 vCPUs (AMD EPYC).", "r²SCAN+rVV10 elastic constants in VASP, 6 runs (99 to 102 atoms): 784 to 1,303 s each on 16 vCPUs (AMD EPYC, Intel Xeon).", "HSE06 levels in VASP, 4 runs (99 to 102 atoms): 201 to 398 s each on 16 vCPUs (AMD EPYC, Intel Xeon).", "r²SCAN optical spectrum in VASP, 4 runs (99 to 102 atoms): 386 to 637 s each on 16 vCPUs (AMD EPYC, Intel Xeon)."]}